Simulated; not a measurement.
{"formula": "Sr2MnNi3Ge4", "space_group": "P-4m2", "property": "plasma frequency and Fermi velocity", "method": {"name": "r²SCAN", "program": "The DFT code and BoltzTraP2 26.3.1", "known_error": "In our tests on 28 metals, its plasma frequencies missed the measured ones by 13% in the median and were mostly too high, most of all in the magnets Fe and FeSn, at 1.7 and 2.6 times the measured."}, "notes": ["BoltzTraP2 interpolated the bands from 288 irreducible k-points. The sums over the Fermi surface are at 300 K, without spin–orbit coupling. The plasma frequency is Drude's, unscreened. All electrons are taken to have one mean free path λ, which isn't calculated. Correlations that make electrons heavier are left out.", "These are the figures of the magnetic order that is given, and can change much with that order.", "The remaining notes are on the crystal's structure and ground state.", "r²SCAN can give a metal moments that are too large, or that the real one lacks, and can choose the wrong order."], "values": {"plasma_frequency_eV": 4.16, "rms_fermi_velocity_1e5_m_per_s": 4.94, "resistivity_times_mean_free_path_1e-16_ohm_m2": 14.5, "lowest_plasma_frequency_eV": 2.52, "highest_plasma_frequency_eV": 4.77, "resistivity_times_mean_free_path_along_best_axis_1e-16_ohm_m2": 10.9, "resistivity_times_mean_free_path_along_worst_axis_1e-16_ohm_m2": 44.9, "spin_polarisation_of_current_percent": 23}, "structure": {"cell": {"a": 4.207, "c": 10.112}, "sites": [["Sr", "2g", 0, 0.5, 0.2549], ["Mn", "1a", 0, 0, 0], ["Ni", "1b", 0.5, 0.5, 0], ["Ni", "2g", 0, 0.5, 0.617], ["Ge", "1c", 0.5, 0.5, 0.5], ["Ge", "1d", 0, 0, 0.5], ["Ge", "2g", 0, 0.5, 0.8671]], "relaxed_in": "r²SCAN", "starting_structure": "a calculated one from the Alexandria database"}, "ground_state": {"method": "r²SCAN", "program": "dft", "energy_above_hull_meV_per_atom": 59, "magnetic_order": "ferromagnetic"}, "notes_on_the_results": {"notes": ["The plasma frequency is 4.77 eV in the ab plane and 2.52 along c, with a root mean square of 4.16.", "The resistivity times λ is 10.9 × 10⁻¹⁶ Ω m² in the ab plane and 44.9 along c, with a harmonic mean of 14.5.", "The mean plasma frequency is 3.26 eV for the majority spin and 2.59 eV for the minority spin, which add in squares. In these sums the two spins have 0.26 and 0.23 states per eV and atom, with root-mean-square velocities of 5.29 and 4.51 × 10⁵ m/s. With one relaxation time, the current's spin polarisation is 23%, in favour of the majority spin."]}, "run_times": {"this_property": ["r²SCAN single point with band energies, 5 runs (10 atoms, 576 k-points, spin-polarised): from 20 s (bands at 50 k-points) to 68 s (bands at 320 k-points) on 16 vCPUs (AMD EPYC), summing to 3.9 min.", "BoltzTraP2, band interpolation and Boltzmann transport, 3 runs (10 atoms, 15 bands): from 6 s (50 irreducible k-points) to 7 s (288 irreducible k-points) on 4 vCPUs (AMD EPYC), summing to 19 s.", "Together these used 64 vCPU-minutes."]}}